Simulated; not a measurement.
{"film": "amorphous Ga–Zn oxide (Ga:Zn = 1:1)", "defect": "one added H", "method": "Plane-wave PAW DFT in VASP 6.6.1, with the potentials In_d, Ga_d_GW, Zn, O and H, at 450 eV, in a periodic amorphous cell of about 72 metal atoms, made self-consistent at the one k-point (¼, ¼, ¼). Each run begins with a rough one in PBEsol, which in a charged cell gives a BRMIX warning, as it starts from neutral atoms. Every run is a single point at a structure that r²SCAN relaxed in our DFT code, in a cell that a learned potential had quenched. A defect's structure is a minimum from a search about one site. It needn't be the lowest there, nor its charge the stable one. The cell has one defect for about 100 O, and a uniform background cancels any charge. Its O are matched to the perfect film's by the least movement, which also names any vacant site, and a distance from the defect is from the nearest of that site and its H. r²SCAN and LAK are meta-GGAs, and HSE06 is a screened hybrid. A quadrupole coupling, as NMR sees it, is C_Q = eQV_zz/h, where V_zz is the largest principal value in size of the electric field gradient at the nucleus, with the atoms at rest and no spin. η is that tensor's asymmetry, from 0 to 1, and near 1 the sign of C_Q means little. Q is 2.85783 for ²H, −25.58 for ¹⁷O, 772 for ¹¹⁵In, 107 for ⁷¹Ga and 122 for ⁶⁷Zn, in mb (Pyykkö, Mol. Phys. 116, 1328, 2018), the last good to 8%. The cores are frozen, so their polarisation is left out. The atoms described are any H, any hydroxyl's O, the nearest metal to any H on metal and, where electrons are trapped, the nearby metal or pair of metals whose spheres gain most s electrons in r²SCAN. Beside an H, those must also match the metals that hold the electrons in our DFT code. If that leaves no O or no metal, the most changed one is added, which is that within 4 Å whose 1s level the defect moves most, up or down. In, Ga and Zn count as bonded to O within 2.65, 2.35 and 2.5 Å, and to H within 2.45, 2.2 and 2.25, and H to O within 1.3.", "film's_making": "The film is modelled by 8 cubic, periodic and stoichiometric cells of 162 atoms, with no surface and no hydrogen of their own. A learned potential cooled each from a melt, at 10 K/ps from 1,900 to 700 K, at no pressure. r²SCAN relaxed the cells to zero pressure, though a cube keeps a shear stress of about 1 GPa, and aged them: it put a vacancy (neutral, and +2) or a proton at each O, or a hydride beside each metal atom, relaxed, undid that and relaxed again, and kept any form that was over 0.04 eV lower with no O–O or metal–metal bond. A wider search can still find lower ones. A sputtered or ALD film isn't made so, and its structure may differ.", "known_errors": "Against PySCF's r²SCAN with all electrons in 11 small molecules, the gradients at In, Ga and Zn were on average 10 to 12% too small with the usual potentials, and 2 to 4% with semicore ones, which free the next s and p shells. With either they were about 4% too small at O, and 3% too large at H. In four cells of amorphous InGaZnO₄, semicore potentials raised In's by 10%, Ga's by 9% and Zn's by 4%. No value here is corrected for that. In five defects' cells with the usual potentials, a cutoff of 600 eV or four k-points moved an element's in r²SCAN by under 1% on average. No larger cell was tried, and no second code has repeated a film.", "lab_check": "Against seven measured couplings of Zn, Ga and O in crystalline oxides and hydroxides, r²SCAN's median miss was 20%, which misses our bar of 15%, LAK's 20% and HSE06's 18%. r²SCAN's were 20 to 26% too small at three Ga, 43% at the one Zn, and up to 17% too large at three O. With semicore potentials, which we tried afterwards, its median miss was 18%. We found none at In or H, or in a film.", "series": "Quadrupole couplings: added H atoms in amorphous Ga–Zn oxide (Ga:Zn = 1:1)", "cell": {"name": "cell 8, site 152", "atoms_with_no_defect": "Ga36 Zn36 O90", "side_Å": 12.65, "film's_density_g/cm³": 5.17}, "charge": "+1", "hydrogen_is": "a hydroxyl", "atoms_within_4_Å_of_the_defect_or_described_below,_by_their_numbers_in_this_cell,_xyz_in_Å": "H 162: 0.00 0.00 0.00; O 99: -0.62 0.67 0.42; O 148: 0.70 -1.14 -1.09; Ga 12: -1.90 1.15 -0.87; Ga 7: -0.46 0.69 2.32; O 135: 1.02 -0.40 2.43; Zn 66: -0.52 -2.64 -0.75; Zn 52: 0.42 -0.15 -2.77; O 126: -1.17 1.10 -2.57; Ga 15: 2.46 -1.60 -0.81; Zn 57: 1.00 -2.28 1.85; O 146: 1.71 1.38 -2.38; O 77: -0.81 -2.92 1.28; O 136: 3.31 -0.13 -0.10; O 115: -3.33 0.04 -0.66; Zn 58: 0.17 2.63 -2.17; O 152: -1.75 -2.11 -2.15; Ga 4: 3.06 1.36 -1.08; O 73: -1.80 -0.24 3.18; O 79: 2.39 -2.80 0.55; O 101: 0.21 3.72 -0.55; O 130: -0.22 2.27 3.14; O 153: -2.56 2.85 -0.74; O 157: 2.94 2.68 0.16", "nuclei": [{"nucleus": "²H of atom 162", "is": "a hydroxyl's H", "neighbours_(and_how_many_O_each_metal_has)": "nearest O at 1.003 and 1.73 Å; its O has Ga at 1.88 Å (4 O), Ga at 1.90 Å (4 O)", "C_Q_MHz": {"r²SCAN": 0.188, "LAK": 0.187, "HSE06": 0.188}, "η": {"r²SCAN": 0.14, "LAK": 0.14, "HSE06": 0.14}}, {"nucleus": "¹⁷O of atom 99", "is": "a hydroxyl's O", "neighbours_(and_how_many_O_each_metal_has)": "Ga at 1.88 Å (4 O), Ga at 1.90 Å (4 O); H at 1.003 Å", "from_the_defect_Å": 1.0, "in_the_perfect_film": "Ga at 1.77 Å (4 O), Ga at 1.78 Å (4 O)", "moved_from_there_Å": 0.21, "in_the_perfect_film_in_r²SCAN": {"C_Q_MHz": -6.27, "η": 0.41}, "C_Q_MHz": {"r²SCAN": 7.37, "LAK": 7.06, "HSE06": 7.57}, "η": {"r²SCAN": 0.35, "LAK": 0.46, "HSE06": 0.33}}, {"nucleus": "⁷¹Ga of atom 7", "is": "the most changed metal within 4 Å", "neighbours": "O at 1.79, 1.84, 1.85 and 1.90 Å; nearest metal Ga at 3.08 Å", "from_the_defect_Å": 2.46, "in_the_perfect_film": "O at 1.78, 1.83, 1.87 and 1.89 Å; nearest metal Ga at 3.12 Å", "moved_from_there_Å": 0.11, "in_the_perfect_film_in_r²SCAN": {"C_Q_MHz": -17.2, "η": 0.53}, "C_Q_MHz": {"r²SCAN": -16.1, "LAK": -16.1, "HSE06": -16.9}, "η": {"r²SCAN": 0.93, "LAK": 0.94, "HSE06": 0.92}}], "other_atoms_within_4_Å": {"columns": "the atom (and its neighbours), its distance from the defect in Å, C_Q in MHz in the perfect film in r²SCAN, the same here in r²SCAN, LAK and HSE06, and η here in r²SCAN", "rows": ["O 148 (GaZn2) 1.73 5.04 2.68 2.41 2.83 0.28", "Ga 12 (4 O) 2.38 -17.3 8.6 8.7 9.1 0.98", "O 135 (Ga2Zn) 2.67 5.22 5.17 4.76 5.37 0.28", "Zn 66 (4 O) 2.79 23.0 23.6 24.0 24.0 0.39", "Zn 52 (4 O) 2.81 21.5 17.9 18.1 18.2 0.76", "O 126 (GaZn3) 3.03 -2.87 -2.80 -2.77 -2.88 0.82", "Ga 15 (4 O) 3.04 17.8 12.3 12.3 12.8 0.49", "Zn 57 (4 O) 3.10 -8.3 5.8 5.8 6.0 0.50", "O 146 (GaZn3) 3.24 -1.90 -1.91 -1.79 -2.03 0.93", "O 77 (GaZn3) 3.29 -1.46 -1.29 -1.13 -1.33 0.54", "O 136 (Ga2Zn) 3.32 5.86 5.79 5.39 5.96 0.22", "O 115 (Ga3) 3.40 5.15 5.00 4.68 5.18 0.09", "Zn 58 (4 O) 3.41 15.6 17.3 17.5 17.6 0.51", "O 152 (Ga2Zn) 3.49 5.47 5.47 5.14 5.65 0.23", "Ga 4 (4 O) 3.52 14.8 14.4 14.3 14.9 0.63", "O 73 (Ga2Zn) 3.66 5.46 5.59 5.24 5.78 0.36", "O 79 (GaZn2) 3.72 5.25 5.11 4.76 5.31 0.34", "O 101 (Ga2Zn) 3.76 6.38 6.16 5.70 6.36 0.30", "O 130 (Ga2) 3.88 -4.85 -5.55 -5.21 -5.78 0.44", "O 153 (Ga2Zn) 3.90 3.84 4.09 3.79 4.26 0.68", "O 157 (Ga2Zn) 3.98 5.32 5.21 4.78 5.41 0.39"]}, "run_times": ["r²SCAN ground state, with core levels and field gradients, in VASP, 2 runs (162 to 163 atoms): 528 to 551 s each on 16 vCPUs (AMD EPYC, Intel Xeon).", "LAK ground state, with core levels and field gradients, in VASP (163 atoms): 539 s on 16 vCPUs (Intel Xeon).", "HSE06 ground state, with core levels and field gradients, in VASP (163 atoms): 3,530 s on 16 vCPUs (AMD EPYC)."]}